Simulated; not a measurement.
{"material": "V₅Si₃ on GaSb(001)", "family": "metallic compounds on III–V and II–VI semiconductors", "design": {"semiconductor": "GaSb", "face": "(001)", "contact": "V5Si3"}, "name": "V₅Si₃ on GaSb(001)", "semiconductor": "GaSb", "semiconductor_face": "(001)", "contact": "V5Si3", "contact_structure": "relaxed from COD 1539602", "contact_space_group": "I4/mcm", "spin": "none, so any magnetic order is left out", "terminating_element": null, "segregated_element": null, "method": "Periodic cells of alternating semiconductor and contact, each with two interfaces and its own orientation of the contact, which takes the strain. The learned potential PET-MAD chose each cell's endings and arrangement. Our DFT code then relaxed all but the semiconductor's middle in r²SCAN (PAW, 480 eV). A barrier joins r²SCAN's Fermi level to the bulk's HSE06 band edges through the electrostatic potential in that middle, with spin–orbit coupling in the valence edge. It and the interface energy are means of the cell's two interfaces. The interface energy is against the bulk semiconductor and the strained contact, whose strain energy is the learned potential's, at the chemical potentials given, which are in the middle of any range that is left free, and against the pure element for any added atoms. That with no reservoir has each cell at the potentials that favour it least, of those that the two crystals allow. A relaxation has settled once its forces are under 0.12 eV/Å and the next step promises under 0.03 eV, or once they are under 0.35 eV/Å and two steps have gained under 0.03 eV.", "check_against_measurements": {"summary": "This method failed its comparison with measurements on such contacts. Against 47 published barriers of cleanly laid contacts on III–V crystals, nearly all pure metals and two on an antimony-covered face, it was 0.30 eV off (root mean square), and 0.19 eV too low on average. The difference between two contacts on one crystal was 0.22 eV off, which is worse than the 0.17 eV of predicting none, though the difference between two semiconductors under one metal did beat that. These compounds, the ordered alloys and interface energies are unchecked. So these values are this method's, and aren't known to be a real contact's.", "properties": {}}, "notes": ["every interface is clean and at 0 K; the search lets the outer 3 to 4 Å of each crystal mix, which for a reactive metal can take up most or all of the contact, as that may be only 11 Å thick", "the search is short and can miss the lowest arrangement, and the barriers have no image lowering or band bending", "the k-mesh is shifted to leave out the zone's centre, so states at a band's very edge aren't sampled; a negative barrier means that the Fermi level lies in the band, and its size is rough", "VASP supplied the band edges' small steps from the k-mesh to the true extrema, and the spin–orbit shift"], "caution": "Some of these results are doubtful; see the notes after them.", "electron_barrier_eV": 0.48, "hole_barrier_eV": 0.06, "hse06_band_gap_eV": 0.54, "interface_energy_J_per_m2": 1.48, "interface_energy_with_no_reservoir_J_per_m2": 1.85, "values_are": "means over the cells", "cells_without_a_result": 0, "barrier_standard_error_eV": 0.1, "barrier_standard_error_is": "from the 0.14 eV by which such a contact's cells usually scatter", "chemical_potentials_against_the_elements_eV": {"Ga": -0.23, "Sb": -0.23, "V": -0.5, "Si": -0.83}, "cells": [{"contact_face": "(110)", "contact_strains_percent": [3.7, -2.7], "area_angstrom2": 94.0, "formula": "Ga39Sb41Si46V84", "electron_barrier_eV": 0.5, "hole_barrier_eV": 0.04, "interface_energy_J_per_m2": 1.46, "rough_electron_barriers_at_the_semiconductors_upper_and_lower_faces_from_the_field_in_its_middle_eV": [0.63, 0.38], "depth_of_the_deepest_atom_whose_bonding_differs_from_the_bulks_angstrom": 4.6, "k_mesh": [4, 4, 1], "largest_force_eV_per_angstrom": 0.107, "relaxation_settled": true, "thickest_mixed_layer_angstrom": 0.6, "contact_atoms": 130, "contact_atoms_over_3.6_angstrom_from_the_semiconductors": 95, "structure_from_the_learned_potential": {"lattice_angstrom": [[4.336, 8.672, 0.0], [-8.672, 4.336, 0.0], [4.128, 1.493, 41.79]], "species": ["Si", "Si", "Si", "V", "V", "V", "V", "V", "V", "Si", "Si", "Si", "Si", "Si", "Si", "V", "V", "V", "V", "V", "V", "Si", "Si", "Sb", "V", "V", "V", "V", "V", "V", "Ga", "Sb", "Sb", "Ga", "Sb", "Sb", "Ga", "Ga", "Ga", "Ga", "Ga", "Ga", "Ga", "Sb", "Sb", "Sb", "Sb", "Sb", "Ga", "Ga", "Ga", "Ga", "Ga", "Sb", "Sb", "Sb", "Sb", "Sb", "Ga", "Ga", "Ga", "Ga", "Ga", "Sb", "Sb", "Sb", "Sb", "Sb", "Ga", "Ga", "Ga", "Ga", "Ga", "Sb", "Sb", "Sb", "Sb", "Sb", "Ga", "Ga", "Ga", "Ga", "Ga", "Sb", "Sb", "Sb", "Sb", "Sb", "Ga", "Ga", "Ga", "Ga", "Ga", "Sb", "Sb", "Sb", "Sb", "Sb", "Ga", "Ga", "Ga", "Ga", "Ga", "Sb", "Sb", "Sb", "Sb", "Sb", "V", "V", "V", "V", "V", "V", "Sb", "Si", "Si", "V", "V", "V", "V", "V", "V", "Si", "Si", "Si", "Si", "Si", "Si", "V", "V", "V", "V", "V", "V", "Si", "Si", "Si", "V", "V", "V", "V", "V", "V", "V", "V", "V", "Si", "Si", "Si", "V", "V", "V", "Si", "Si", "Si", "V", "V", "V", "V", "V", "V", "Si", "Si", "Si", "V", "V", "V", "V", "V", "V", "Si", "Si", "Si", "Si", "Si", "Si", "V", "V", "V", "V", "V", "V", "Si", "Si", "Si", "V", "V", "V", "V", "V", "V", "V", "V", "V", "Si", "Si", "Si", "V", "V", "V", "Si", "Si", "Si", "V", "V", "V", "V", "V", "V"], "cartesian_positions_angstrom": [[-1.802, 2.873, -14.899], [-6.156, 8.626, -14.9], [-1.826, 10.083, -14.76], [-3.551, 8.035, -14.668], [-0.093, 4.913, -14.674], [0.803, 2.214, -14.678], [-4.396, 3.408, -14.646], [-4.427, 10.651, -14.656], [0.799, 9.508, -14.647], [-3.983, 5.711, -13.742], [-1.835, 6.484, -13.734], [-8.314, 4.244, -13.74], [2.509, 7.894, -13.735], [0.323, 7.228, -13.716], [-6.128, 4.936, -13.693], [-1.314, 1.504, -12.95], [-5.755, 7.261, -12.909], [2.025, 5.612, -12.883], [-2.18, 4.221, -12.841], [-1.46, 8.723, -12.708], [-2.365, 11.393, -12.616], [-4.195, 9.278, -12.566], [0.368, 3.561, -12.513], [-3.978, 2.114, -12.178], [-7.552, 5.556, -11.847], [-0.426, 5.848, -11.827], [-3.287, 6.978, -11.794], [-4.855, 11.763, -11.717], [1.231, 8.25, -11.666], [-4.678, 4.643, -11.59], [-2.973, 9.83, -10.516], [-1.146, 1.445, -10.33], [-5.741, 6.812, -10.272], [-2.32, 4.798, -10.292], [1.883, 5.695, -10.223], [-1.197, 7.802, -10.125], [-6.609, 3.683, -10.127], [2.391, 7.993, -9.05], [-4.365, 4.389, -8.802], [-4.274, 8.688, -8.634], [-0.352, 4.498, -8.664], [-8.158, 4.31, -8.337], [0.272, 8.644, -8.054], [-0.004, 10.986, -6.964], [-4.301, 6.477, -6.986], [-4.38, 10.794, -6.877], [0.06, 2.258, -6.984], [-0.028, 6.395, -6.775], [2.168, 6.504, -5.366], [-2.168, 2.168, -5.366], [-2.168, 6.504, -5.366], [-2.168, 10.84, -5.366], [-6.504, 6.504, -5.366], [2.168, 8.672, -3.833], [-2.168, 4.336, -3.833], [-2.168, 8.672, -3.833], [-6.504, 4.336, -3.833], [-6.504, 8.672, -3.833], [-4.336, 8.672, -2.3], [0.0, 0.0, -2.3], [0.0, 4.336, -2.3], [0.0, 8.672, -2.3], [-4.336, 4.336, -2.3], [-4.336, 10.84, -0.766], [0.0, 2.168, -0.766], [0.0, 6.504, -0.766], [0.0, 10.84, -0.766], [-4.336, 6.504, -0.766], [-2.168, 6.504, 0.766], [-2.168, 10.84, 0.766], [-6.504, 6.504, 0.766], [2.168, 6.504, 0.766], [-2.168, 2.168, 0.766], [-2.168, 8.672, 2.3], [-6.504, 4.336, 2.3], [-6.504, 8.672, 2.3], [2.168, 8.672, 2.3], [-2.168, 4.336, 2.3], [0.0, 4.336, 3.833], [0.0, 8.672, 3.833], [-4.336, 4.336, 3.833], [-4.336, 8.672, 3.833], [0.0, 0.0, 3.833], [0.0, 6.504, 5.366], [0.0, 10.84, 5.366], [-4.336, 6.504, 5.366], [-4.336, 10.84, 5.366], [0.0, 2.168, 5.366], [-6.476, 6.392, 6.884], [2.138, 6.599, 6.888], [-2.209, 2.238, 6.931], [-2.176, 6.471, 6.986], [-2.131, 10.807, 6.897], [2.175, 4.328, 8.225], [-1.854, 8.721, 8.427], [-2.432, 4.265, 8.568], [-6.309, 4.284, 8.551], [1.995, 8.73, 8.555], [-4.232, 8.999, 9.467], [-0.027, 3.999, 9.59], [-4.325, 12.983, 9.754], [-4.923, 4.528, 11.078], [1.121, 8.511, 11.21], [0.82, 1.974, 11.346], [-4.847, 10.926, 11.386], [-0.382, 5.853, 11.399], [-3.733, 7.414, 11.462], [-0.998, 10.393, 11.536], [3.218, 9.024, 12.842], [-2.831, 5.374, 12.874], [-7.223, 3.773, 12.9], [-1.332, 7.824, 12.933], [-5.638, 6.248, 12.96], [1.577, 6.687, 13.003], [-1.995, 2.888, 13.265], [-6.392, 8.651, 13.588], [-2.314, 10.033, 13.745], [-4.703, 3.519, 13.771], [0.575, 9.465, 13.794], [-0.235, 4.994, 13.983], [0.642, 2.27, 13.998], [-4.723, 10.695, 14.039], [-3.863, 8.041, 14.049], [0.124, 7.264, 14.87], [-4.193, 5.727, 14.869], [-2.038, 6.508, 14.88], [-6.364, 5.01, 14.884], [-8.537, 4.327, 14.888], [2.291, 8.003, 14.897], [-2.444, 4.184, 15.775], [-1.58, 1.62, 15.776], [-5.919, 7.335, 15.8], [1.87, 5.673, 15.809], [-1.581, 8.818, 15.808], [-2.455, 11.424, 15.814], [-4.194, 2.172, 15.874], [0.156, 3.626, 16.004], [-4.173, 9.4, 16.05], [-0.61, 5.877, 16.837], [-4.951, 11.658, 16.851], [-4.94, 4.411, 16.834], [0.884, 8.603, 16.837], [-7.78, 5.696, 16.84], [-3.444, 7.124, 16.845], [1.248, 3.983, 18.18], [-3.082, 9.767, 18.206], [-3.107, 2.532, 18.119], [-1.307, 7.956, 18.152], [-1.312, 0.738, 18.142], [-5.643, 6.499, 18.152], [-0.939, 10.479, 18.123], [-0.96, 3.246, 18.176], [-5.303, 9.025, 18.201], [1.582, 6.508, 18.154], [-7.081, 3.608, 18.154], [-2.745, 5.044, 18.141], [-0.615, 5.872, 19.485], [-4.95, 11.659, 19.49], [-4.944, 4.428, 19.48], [0.897, 8.586, 19.482], [-7.781, 5.692, 19.487], [-3.44, 7.132, 19.489], [-4.194, 2.17, 20.352], [0.141, 3.615, 20.378], [-4.193, 9.396, 20.386], [-5.917, 7.341, 20.491], [-1.581, 8.79, 20.488], [-1.586, 1.57, 20.489], [1.867, 5.668, 20.491], [-2.467, 11.447, 20.488], [-2.467, 4.213, 20.487], [2.306, 7.956, 21.462], [-6.363, 5.057, 21.459], [-2.026, 6.5, 21.462], [0.141, 7.227, 21.46], [-8.532, 4.339, 21.463], [-4.193, 5.774, 21.463], [0.582, 9.518, 22.431], [0.582, 2.285, 22.439], [-3.75, 8.06, 22.434], [-4.637, 3.492, 22.434], [-0.304, 4.942, 22.442], [-4.641, 10.73, 22.435], [-6.368, 8.669, 22.545], [-2.031, 10.116, 22.542], [-2.026, 2.891, 22.568], [1.553, 6.598, 23.437], [-7.115, 3.71, 23.436], [-2.778, 5.147, 23.443], [3.062, 9.308, 23.442], [-5.612, 6.408, 23.437], [-1.272, 7.855, 23.436], [-5.251, 9.042, 24.727], [-0.92, 10.487, 24.727], [-0.939, 3.253, 24.797], [0.858, 8.681, 24.77], [-7.818, 5.793, 24.783], [-3.472, 7.217, 24.769], [-3.114, 2.527, 24.792], [1.205, 3.966, 24.74], [-3.134, 9.746, 24.729], [-4.921, 11.571, 24.77], [-4.914, 4.326, 24.778], [-0.578, 5.766, 24.786], [1.558, 6.607, 26.082], [-7.129, 3.713, 26.091], [-2.77, 5.139, 26.101], [3.055, 9.323, 26.1], [-5.611, 6.417, 26.087], [-1.278, 7.841, 26.094]]}, "structure_relaxed_in_r2scan": {"lattice_angstrom": [[4.336, 8.672, 0.0], [-8.672, 4.336, 0.0], [4.121, 1.507, 41.747]], "species": ["Si", "Si", "Si", "V", "V", "V", "V", "V", "V", "Si", "Si", "Si", "Si", "Si", "Si", "V", "V", "V", "V", "V", "V", "Si", "Si", "Sb", "V", "V", "V", "V", "V", "V", "Ga", "Sb", "Sb", "Ga", "Sb", "Sb", "Ga", "Ga", "Ga", "Ga", "Ga", "Ga", "Ga", "Sb", "Sb", "Sb", "Sb", "Sb", "Ga", "Ga", "Ga", "Ga", "Ga", "Sb", "Sb", "Sb", "Sb", "Sb", "Ga", "Ga", "Ga", "Ga", "Ga", "Sb", "Sb", "Sb", "Sb", "Sb", "Ga", "Ga", "Ga", "Ga", "Ga", "Sb", "Sb", "Sb", "Sb", "Sb", "Ga", "Ga", "Ga", "Ga", "Ga", "Sb", "Sb", "Sb", "Sb", "Sb", "Ga", "Ga", "Ga", "Ga", "Ga", "Sb", "Sb", "Sb", "Sb", "Sb", "Ga", "Ga", "Ga", "Ga", "Ga", "Sb", "Sb", "Sb", "Sb", "Sb", "V", "V", "V", "V", "V", "V", "Sb", "Si", "Si", "V", "V", "V", "V", "V", "V", "Si", "Si", "Si", "Si", "Si", "Si", "V", "V", "V", "V", "V", "V", "Si", "Si", "Si", "V", "V", "V", "V", "V", "V", "V", "V", "V", "Si", "Si", "Si", "V", "V", "V", "Si", "Si", "Si", "V", "V", "V", "V", "V", "V", "Si", "Si", "Si", "V", "V", "V", "V", "V", "V", "Si", "Si", "Si", "Si", "Si", "Si", "V", "V", "V", "V", "V", "V", "Si", "Si", "Si", "V", "V", "V", "V", "V", "V", "V", "V", "V", "Si", "Si", "Si", "V", "V", "V", "Si", "Si", "Si", "V", "V", "V", "V", "V", "V"], "cartesian_positions_angstrom": [[-1.788, 2.863, -14.872], [-6.153, 8.613, -14.899], [-1.824, 10.074, -14.758], [-3.547, 8.014, -14.661], [-0.08, 4.899, -14.674], [0.811, 2.205, -14.672], [-4.401, 3.413, -14.625], [-4.426, 10.645, -14.65], [0.805, 9.486, -14.61], [-3.982, 5.717, -13.732], [-1.826, 6.459, -13.688], [-8.307, 4.228, -13.703], [2.522, 7.865, -13.715], [0.332, 7.196, -13.692], [-6.131, 4.946, -13.674], [-1.322, 1.486, -12.923], [-5.757, 7.271, -12.892], [2.026, 5.572, -12.874], [-2.214, 4.188, -12.833], [-1.434, 8.72, -12.73], [-2.318, 11.378, -12.641], [-4.168, 9.282, -12.562], [0.331, 3.531, -12.548], [-3.974, 2.107, -12.148], [-7.552, 5.538, -11.814], [-0.404, 5.814, -11.784], [-3.307, 6.968, -11.772], [-4.839, 11.722, -11.69], [1.25, 8.241, -11.668], [-4.658, 4.656, -11.598], [-2.974, 9.834, -10.496], [-1.173, 1.302, -10.282], [-5.724, 6.808, -10.266], [-2.344, 4.788, -10.27], [1.925, 5.623, -10.219], [-1.15, 7.846, -10.149], [-6.56, 3.642, -10.14], [2.428, 7.865, -8.957], [-4.362, 4.353, -8.794], [-4.253, 8.684, -8.645], [-0.369, 4.507, -8.709], [-8.079, 4.396, -8.367], [0.308, 8.608, -8.02], [-0.003, 10.973, -6.964], [-4.304, 6.476, -6.987], [-4.397, 10.816, -6.922], [0.06, 2.304, -6.994], [-0.041, 6.346, -6.774], [2.168, 6.504, -5.366], [-2.168, 2.168, -5.366], [-2.168, 6.504, -5.366], [-2.168, 10.84, -5.366], [-6.504, 6.504, -5.366], [2.168, 8.672, -3.833], [-2.168, 4.336, -3.833], [-2.168, 8.672, -3.833], [-6.504, 4.336, -3.833], [-6.504, 8.672, -3.833], [-4.336, 8.672, -2.3], [0.0, 0.0, -2.3], [0.0, 4.336, -2.3], [0.0, 8.672, -2.3], [-4.336, 4.336, -2.3], [-4.336, 10.84, -0.766], [0.0, 2.168, -0.766], [0.0, 6.504, -0.766], [0.0, 10.84, -0.766], [-4.336, 6.504, -0.766], [-2.168, 6.504, 0.766], [-2.168, 10.84, 0.766], [-6.504, 6.504, 0.766], [2.168, 6.504, 0.766], [-2.168, 2.168, 0.766], [-2.168, 8.672, 2.3], [-6.504, 4.336, 2.3], [-6.504, 8.672, 2.3], [2.168, 8.672, 2.3], [-2.168, 4.336, 2.3], [0.0, 4.336, 3.833], [0.0, 8.672, 3.833], [-4.336, 4.336, 3.833], [-4.336, 8.672, 3.833], [0.0, 0.0, 3.833], [0.0, 6.504, 5.366], [0.0, 10.84, 5.366], [-4.336, 6.504, 5.366], [-4.336, 10.84, 5.366], [0.0, 2.168, 5.366], [-6.474, 6.389, 6.884], [2.139, 6.599, 6.891], [-2.216, 2.222, 6.923], [-2.185, 6.478, 6.98], [-2.133, 10.81, 6.876], [2.161, 4.326, 8.244], [-1.851, 8.722, 8.413], [-2.436, 4.257, 8.582], [-6.273, 4.27, 8.547], [1.962, 8.729, 8.565], [-4.229, 9.034, 9.458], [-0.029, 3.953, 9.626], [-4.317, 12.985, 9.677], [-4.76, 4.534, 11.006], [1.123, 8.538, 11.225], [0.814, 1.915, 11.342], [-4.83, 10.962, 11.388], [-0.374, 5.862, 11.383], [-3.75, 7.475, 11.484], [-1.0, 10.402, 11.548], [3.177, 9.011, 12.885], [-2.814, 5.409, 12.896], [-7.218, 3.76, 12.913], [-1.355, 7.824, 12.944], [-5.637, 6.256, 12.973], [1.585, 6.681, 13.026], [-1.992, 2.901, 13.261], [-6.401, 8.643, 13.678], [-2.276, 10.045, 13.788], [-4.672, 3.534, 13.76], [0.616, 9.473, 13.794], [-0.28, 5.015, 13.976], [0.631, 2.246, 13.991], [-4.712, 10.697, 14.04], [-3.851, 8.049, 14.065], [0.119, 7.274, 14.861], [-4.194, 5.743, 14.872], [-2.044, 6.527, 14.905], [-6.361, 5.007, 14.874], [-8.534, 4.319, 14.898], [2.297, 7.983, 14.92], [-2.45, 4.187, 15.766], [-1.586, 1.615, 15.764], [-5.921, 7.329, 15.822], [1.869, 5.667, 15.828], [-1.592, 8.816, 15.841], [-2.468, 11.429, 15.836], [-4.208, 2.172, 15.867], [0.163, 3.632, 15.989], [-4.184, 9.404, 16.06], [-0.6, 5.89, 16.82], [-4.956, 11.663, 16.848], [-4.946, 4.417, 16.822], [0.874, 8.6, 16.826], [-7.77, 5.699, 16.822], [-3.451, 7.123, 16.841], [1.233, 3.979, 18.187], [-3.085, 9.766, 18.209], [-3.105, 2.535, 18.132], [-1.311, 7.962, 18.158], [-1.311, 0.751, 18.13], [-5.649, 6.515, 18.155], [-0.944, 10.482, 18.131], [-0.956, 3.251, 18.175], [-5.297, 9.033, 18.216], [1.587, 6.497, 18.155], [-7.078, 3.607, 18.154], [-2.736, 5.041, 18.132], [-0.617, 5.864, 19.487], [-4.947, 11.663, 19.498], [-4.938, 4.431, 19.478], [0.9, 8.589, 19.48], [-7.79, 5.695, 19.488], [-3.443, 7.138, 19.496], [-4.194, 2.172, 20.353], [0.14, 3.615, 20.387], [-4.194, 9.4, 20.398], [-5.917, 7.335, 20.479], [-1.58, 8.781, 20.476], [-1.582, 1.56, 20.47], [1.862, 5.677, 20.478], [-2.474, 11.461, 20.474], [-2.472, 4.227, 20.47], [2.306, 7.958, 21.457], [-6.364, 5.061, 21.45], [-2.027, 6.503, 21.457], [0.14, 7.23, 21.45], [-8.533, 4.343, 21.459], [-4.194, 5.779, 21.458], [0.583, 9.513, 22.422], [0.587, 2.277, 22.441], [-3.75, 8.057, 22.432], [-4.639, 3.5, 22.424], [-0.307, 4.954, 22.438], [-4.645, 10.738, 22.433], [-6.368, 8.673, 22.519], [-2.032, 10.12, 22.51], [-2.024, 2.894, 22.538], [1.55, 6.594, 23.418], [-7.11, 3.706, 23.418], [-2.776, 5.144, 23.428], [3.062, 9.314, 23.429], [-5.62, 6.414, 23.422], [-1.273, 7.866, 23.419], [-5.262, 9.039, 24.703], [-0.923, 10.486, 24.701], [-0.937, 3.256, 24.757], [0.856, 8.694, 24.749], [-7.819, 5.804, 24.779], [-3.477, 7.233, 24.749], [-3.115, 2.532, 24.76], [1.206, 3.969, 24.721], [-3.132, 9.752, 24.695], [-4.917, 11.562, 24.752], [-4.911, 4.319, 24.758], [-0.575, 5.762, 24.77], [1.559, 6.627, 26.077], [-7.132, 3.721, 26.078], [-2.783, 5.154, 26.092], [3.042, 9.315, 26.101], [-5.601, 6.408, 26.086], [-1.279, 7.835, 26.074]]}}, {"contact_face": "(100)", "contact_strains_percent": [3.7, 3.2], "area_angstrom2": 94.0, "formula": "Ga35Sb39Si40V74", "electron_barrier_eV": 0.46, "hole_barrier_eV": 0.08, "interface_energy_J_per_m2": 1.51, "k_mesh": [4, 4, 1], "largest_force_eV_per_angstrom": 0.079, "relaxation_settled": true, "thickest_mixed_layer_angstrom": 0.5, "contact_atoms": 114, "contact_atoms_over_3.6_angstrom_from_the_semiconductors": 81, "structure_from_the_learned_potential": {"lattice_angstrom": [[4.336, 8.672, 0.0], [-8.672, 4.336, 0.0], [2.346, -4.907, 39.069]], "species": ["V", "V", "V", "V", "V", "V", "V", "V", "Si", "Si", "Si", "Si", "V", "V", "V", "V", "V", "V", "V", "V", "Si", "Si", "Si", "Si", "V", "V", "V", "V", "Sb", "Sb", "Sb", "Sb", "Ga", "Ga", "Ga", "Ga", "Ga", "Sb", "Sb", "Sb", "Sb", "Sb", "Ga", "Ga", "Ga", "Ga", "Ga", "Sb", "Sb", "Sb", "Sb", "Sb", "Ga", "Ga", "Ga", "Ga", "Ga", "Sb", "Sb", "Sb", "Sb", "Sb", "Ga", "Ga", "Ga", "Ga", "Ga", "Sb", "Sb", "Sb", "Sb", "Sb", "Ga", "Ga", "Ga", "Ga", "Ga", "Sb", "Sb", "Sb", "Sb", "Sb", "Ga", "Ga", "Ga", "Ga", "Ga", "Sb", "Sb", "Sb", "Sb", "Sb", "Ga", "Ga", "Ga", "Ga", "Sb", "Ga", "V", "V", "Sb", "Sb", "Sb", "Sb", "V", "V", "V", "V", "Si", "Si", "Si", "Si", "V", "V", "V", "V", "V", "V", "V", "V", "Si", "Si", "Si", "Si", "V", "V", "V", "V", "V", "V", "V", "V", "Si", "Si", "Si", "Si", "V", "V", "V", "V", "Si", "Si", "Si", "Si", "V", "V", "V", "V", "V", "V", "V", "V", "Si", "Si", "Si", "Si", "V", "V", "V", "V", "V", "V", "V", "V", "Si", "Si", "Si", "Si", "V", "V", "V", "V", "Si", "Si", "Si", "Si", "V", "V", "V", "V", "V", "V", "V", "V", "Si", "Si", "Si", "Si"], "cartesian_positions_angstrom": [[-7.236, 6.625, -14.227], [-1.408, 2.053, -14.229], [-5.732, 4.224, -14.207], [-2.914, 4.454, -14.204], [0.788, 6.42, -13.757], [-5.099, 10.932, -13.757], [-0.751, 8.749, -13.735], [-3.56, 8.605, -13.736], [-8.307, 4.505, -13.256], [-0.343, 4.175, -13.254], [-4.655, 6.341, -13.217], [-3.994, 2.338, -13.218], [-6.342, 8.445, -12.457], [2.027, 8.908, -12.458], [-2.288, 11.101, -12.404], [-2.029, 6.254, -12.398], [-2.145, 3.232, -11.82], [-6.503, 5.445, -11.819], [0.013, 2.171, -11.807], [-4.325, 4.337, -11.759], [-2.154, 8.678, -11.591], [0.014, 7.554, -11.582], [2.181, 6.509, -11.58], [-4.324, 9.798, -11.582], [-4.447, 12.29, -11.057], [0.14, 5.061, -11.054], [-0.12, 10.012, -11.027], [-4.188, 7.342, -11.027], [-1.887, 1.207, -9.997], [-6.762, 7.47, -9.996], [-6.209, 3.441, -9.937], [-2.441, 5.228, -9.934], [-0.083, 8.806, -8.741], [-4.241, 8.548, -8.742], [-0.038, 4.456, -8.473], [-4.289, 12.899, -8.474], [-4.329, 4.342, -8.182], [0.03, 10.762, -6.842], [-4.364, 6.592, -6.84], [-4.357, 10.687, -6.98], [-0.0, 2.174, -6.942], [0.021, 6.665, -6.976], [2.168, 6.504, -5.366], [-2.168, 2.168, -5.366], [-2.168, 6.504, -5.366], [-2.168, 10.84, -5.366], [-6.504, 6.504, -5.366], [2.168, 8.672, -3.833], [-2.168, 4.336, -3.833], [-2.168, 8.672, -3.833], [-6.504, 4.336, -3.833], [-6.504, 8.672, -3.833], [-4.336, 8.672, -2.3], [0.0, 0.0, -2.3], [0.0, 4.336, -2.3], [0.0, 8.672, -2.3], [-4.336, 4.336, -2.3], [-4.336, 10.84, -0.766], [0.0, 2.168, -0.766], [0.0, 6.504, -0.766], [0.0, 10.84, -0.766], [-4.336, 6.504, -0.766], [-2.168, 6.504, 0.766], [-2.168, 10.84, 0.766], [-6.504, 6.504, 0.766], [2.168, 6.504, 0.766], [-2.168, 2.168, 0.766], [-2.168, 8.672, 2.3], [-6.504, 4.336, 2.3], [-6.504, 8.672, 2.3], [2.168, 8.672, 2.3], [-2.168, 4.336, 2.3], [0.0, 4.336, 3.833], [0.0, 8.672, 3.833], [-4.336, 4.336, 3.833], [-4.336, 8.672, 3.833], [0.0, 0.0, 3.833], [0.0, 6.504, 5.366], [0.0, 10.84, 5.366], [-4.336, 6.504, 5.366], [-4.336, 10.84, 5.366], [0.0, 2.168, 5.366], [-6.521, 6.511, 6.96], [2.186, 6.492, 6.926], [-2.152, 2.178, 6.956], [-2.191, 6.477, 6.838], [-2.158, 10.787, 6.893], [-2.156, 8.566, 8.409], [-6.889, 4.252, 8.43], [-2.052, 4.406, 8.452], [-6.226, 8.73, 8.505], [2.128, 8.663, 8.584], [-4.481, 4.296, 9.487], [0.224, 5.252, 9.743], [-0.103, 7.734, 10.09], [-3.992, 9.498, 10.242], [-0.522, 10.542, 10.467], [3.784, 8.004, 10.63], [1.591, 9.235, 11.413], [-2.774, 11.472, 11.535], [-1.536, 2.877, 11.706], [-5.886, 5.188, 11.76], [-2.412, 6.911, 11.804], [2.077, 4.703, 11.887], [0.293, 6.752, 12.7], [0.051, 0.736, 12.806], [-4.245, 2.98, 12.847], [-4.005, 8.919, 12.864], [2.332, 8.04, 13.422], [0.179, 9.152, 13.45], [-1.98, 10.234, 13.484], [-4.171, 11.312, 13.513], [-1.989, 4.846, 13.565], [0.189, 3.748, 13.604], [-6.314, 7.032, 13.636], [-4.116, 5.934, 13.674], [-6.421, 4.032, 14.207], [-2.098, 1.837, 14.204], [-1.828, 7.809, 14.269], [2.448, 5.665, 14.329], [-0.177, 5.788, 14.985], [0.543, 1.736, 15.022], [-3.758, 3.901, 15.048], [-4.498, 7.953, 15.064], [3.741, 8.2, 15.573], [-0.561, 10.358, 15.58], [0.966, 8.011, 15.582], [-3.37, 10.168, 15.617], [-1.205, 3.647, 16.012], [1.59, 3.887, 16.026], [-2.719, 6.047, 16.024], [-5.552, 5.812, 16.031], [-1.606, 8.31, 16.635], [2.75, 6.136, 16.664], [-2.35, 1.407, 16.611], [-6.685, 3.571, 16.616], [-4.031, 3.458, 17.451], [0.304, 1.291, 17.445], [0.086, 6.232, 17.425], [-4.259, 8.41, 17.466], [-1.971, 4.847, 18.12], [-6.313, 7.017, 18.126], [-4.139, 5.936, 18.127], [0.192, 3.766, 18.127], [0.199, 9.19, 18.138], [-4.131, 11.365, 18.153], [-1.97, 10.276, 18.144], [2.367, 8.116, 18.145], [-2.084, 7.316, 18.823], [2.241, 5.147, 18.841], [-6.188, 4.546, 18.818], [-1.852, 2.377, 18.821], [-4.507, 2.487, 19.655], [-0.172, 0.327, 19.662], [-3.768, 9.385, 19.659], [0.56, 7.211, 19.647], [-3.383, 4.736, 20.212], [0.95, 2.573, 20.22], [-4.898, 7.136, 20.214], [-0.562, 4.962, 20.215], [-1.215, 9.073, 20.663], [3.115, 6.91, 20.67], [-2.73, 11.474, 20.666], [1.608, 9.299, 20.668], [-5.947, 5.05, 21.218], [-1.604, 2.878, 21.229], [-2.344, 6.823, 21.22], [1.987, 4.655, 21.239], [-4.03, 8.886, 22.055], [0.312, 6.712, 22.062], [-4.26, 2.986, 22.052], [0.071, 0.824, 22.069], [-1.976, 10.271, 22.748], [2.359, 8.103, 22.761], [-4.145, 11.36, 22.754], [0.194, 9.187, 22.752], [-4.144, 5.934, 22.726], [0.191, 3.764, 22.757], [-6.319, 7.01, 22.746], [-1.968, 4.856, 22.742], [-6.424, 4.072, 23.418], [-2.096, 1.909, 23.437], [2.485, 5.625, 23.441], [-1.857, 7.797, 23.418], [-4.513, 7.893, 24.241], [-0.18, 5.741, 24.271], [0.564, 1.794, 24.277], [-3.774, 3.978, 24.24]]}, "structure_relaxed_in_r2scan": {"lattice_angstrom": [[4.336, 8.672, 0.0], [-8.672, 4.336, 0.0], [2.352, -4.912, 39.039]], "species": ["V", "V", "V", "V", "V", "V", "V", "V", "Si", "Si", "Si", "Si", "V", "V", "V", "V", "V", "V", "V", "V", "Si", "Si", "Si", "Si", "V", "V", "V", "V", "Sb", "Sb", "Sb", "Sb", "Ga", "Ga", "Ga", "Ga", "Ga", "Sb", "Sb", "Sb", "Sb", "Sb", "Ga", "Ga", "Ga", "Ga", "Ga", "Sb", "Sb", "Sb", "Sb", "Sb", "Ga", "Ga", "Ga", "Ga", "Ga", "Sb", "Sb", "Sb", "Sb", "Sb", "Ga", "Ga", "Ga", "Ga", "Ga", "Sb", "Sb", "Sb", "Sb", "Sb", "Ga", "Ga", "Ga", "Ga", "Ga", "Sb", "Sb", "Sb", "Sb", "Sb", "Ga", "Ga", "Ga", "Ga", "Ga", "Sb", "Sb", "Sb", "Sb", "Sb", "Ga", "Ga", "Ga", "Ga", "Sb", "Ga", "V", "V", "Sb", "Sb", "Sb", "Sb", "V", "V", "V", "V", "Si", "Si", "Si", "Si", "V", "V", "V", "V", "V", "V", "V", "V", "Si", "Si", "Si", "Si", "V", "V", "V", "V", "V", "V", "V", "V", "Si", "Si", "Si", "Si", "V", "V", "V", "V", "Si", "Si", "Si", "Si", "V", "V", "V", "V", "V", "V", "V", "V", "Si", "Si", "Si", "Si", "V", "V", "V", "V", "V", "V", "V", "V", "Si", "Si", "Si", "Si", "V", "V", "V", "V", "Si", "Si", "Si", "Si", "V", "V", "V", "V", "V", "V", "V", "V", "Si", "Si", "Si", "Si"], "cartesian_positions_angstrom": [[-7.241, 6.621, -14.21], [-1.406, 2.066, -14.21], [-5.719, 4.239, -14.199], [-2.927, 4.445, -14.199], [0.806, 6.42, -13.738], [-5.114, 10.937, -13.74], [-0.75, 8.744, -13.73], [-3.56, 8.614, -13.73], [-8.302, 4.506, -13.256], [-0.344, 4.179, -13.255], [-4.662, 6.365, -13.236], [-3.983, 2.32, -13.233], [-6.348, 8.461, -12.444], [2.039, 8.897, -12.444], [-2.291, 11.099, -12.38], [-2.018, 6.26, -12.376], [-2.15, 3.217, -11.832], [-6.495, 5.468, -11.834], [0.014, 2.174, -11.818], [-4.323, 4.343, -11.823], [-2.154, 8.68, -11.563], [0.018, 7.554, -11.556], [2.182, 6.511, -11.536], [-4.327, 9.804, -11.556], [-4.438, 12.312, -11.063], [0.129, 5.045, -11.062], [-0.12, 10.013, -11.059], [-4.186, 7.344, -11.061], [-1.882, 1.201, -9.994], [-6.763, 7.483, -9.993], [-6.191, 3.456, -9.943], [-2.458, 5.227, -9.94], [-0.17, 8.81, -8.768], [-4.153, 8.543, -8.768], [-0.047, 4.445, -8.452], [-4.271, 12.907, -8.452], [-4.328, 4.342, -8.14], [0.033, 10.736, -6.841], [-4.367, 6.618, -6.84], [-4.348, 10.674, -6.987], [0.001, 2.172, -6.941], [0.013, 6.678, -6.987], [2.168, 6.504, -5.366], [-2.168, 2.168, -5.366], [-2.168, 6.504, -5.366], [-2.168, 10.84, -5.366], [-6.504, 6.504, -5.366], [2.168, 8.672, -3.833], [-2.168, 4.336, -3.833], [-2.168, 8.672, -3.833], [-6.504, 4.336, -3.833], [-6.504, 8.672, -3.833], [-4.336, 8.672, -2.3], [0.0, 0.0, -2.3], [0.0, 4.336, -2.3], [0.0, 8.672, -2.3], [-4.336, 4.336, -2.3], [-4.336, 10.84, -0.766], [0.0, 2.168, -0.766], [0.0, 6.504, -0.766], [0.0, 10.84, -0.766], [-4.336, 6.504, -0.766], [-2.168, 6.504, 0.766], [-2.168, 10.84, 0.766], [-6.504, 6.504, 0.766], [2.168, 6.504, 0.766], [-2.168, 2.168, 0.766], [-2.168, 8.672, 2.3], [-6.504, 4.336, 2.3], [-6.504, 8.672, 2.3], [2.168, 8.672, 2.3], [-2.168, 4.336, 2.3], [0.0, 4.336, 3.833], [0.0, 8.672, 3.833], [-4.336, 4.336, 3.833], [-4.336, 8.672, 3.833], [0.0, 0.0, 3.833], [0.0, 6.504, 5.366], [0.0, 10.84, 5.366], [-4.336, 6.504, 5.366], [-4.336, 10.84, 5.366], [0.0, 2.168, 5.366], [-6.526, 6.518, 6.941], [2.182, 6.483, 6.912], [-2.166, 2.16, 6.97], [-2.183, 6.472, 6.842], [-2.156, 10.783, 6.899], [-2.16, 8.564, 8.426], [-6.893, 4.265, 8.428], [-2.04, 4.394, 8.488], [-6.224, 8.725, 8.497], [2.092, 8.626, 8.58], [-4.491, 4.295, 9.517], [0.238, 5.251, 9.764], [-0.095, 7.731, 10.112], [-4.018, 9.524, 10.22], [-0.522, 10.531, 10.455], [3.853, 8.076, 10.544], [1.611, 9.234, 11.424], [-2.777, 11.459, 11.542], [-1.524, 2.881, 11.719], [-5.915, 5.207, 11.789], [-2.429, 6.93, 11.811], [2.097, 4.726, 11.914], [0.291, 6.771, 12.696], [0.028, 0.729, 12.796], [-4.212, 2.965, 12.848], [-3.995, 8.929, 12.89], [2.333, 8.035, 13.419], [0.193, 9.152, 13.456], [-1.975, 10.235, 13.478], [-4.168, 11.314, 13.521], [-1.999, 4.829, 13.565], [0.184, 3.739, 13.62], [-6.302, 7.04, 13.678], [-4.122, 5.941, 13.691], [-6.4, 4.021, 14.221], [-2.117, 1.836, 14.225], [-1.82, 7.81, 14.268], [2.432, 5.66, 14.351], [-0.181, 5.795, 14.975], [0.544, 1.726, 15.02], [-3.761, 3.906, 15.051], [-4.48, 7.97, 15.081], [3.746, 8.204, 15.565], [-0.562, 10.362, 15.575], [0.977, 8.016, 15.555], [-3.36, 10.178, 15.606], [-1.201, 3.659, 16.005], [1.59, 3.882, 16.011], [-2.712, 6.047, 16.013], [-5.543, 5.824, 16.014], [-1.609, 8.31, 16.631], [2.766, 6.134, 16.671], [-2.344, 1.401, 16.618], [-6.683, 3.578, 16.616], [-4.026, 3.442, 17.446], [0.294, 1.289, 17.443], [0.091, 6.225, 17.422], [-4.26, 8.406, 17.473], [-1.967, 4.847, 18.111], [-6.312, 7.013, 18.116], [-4.138, 5.929, 18.117], [0.196, 3.764, 18.114], [0.197, 9.193, 18.128], [-4.127, 11.366, 18.147], [-1.967, 10.278, 18.132], [2.372, 8.115, 18.138], [-2.082, 7.325, 18.822], [2.239, 5.156, 18.842], [-6.191, 4.536, 18.821], [-1.849, 2.372, 18.823], [-4.506, 2.489, 19.648], [-0.166, 0.325, 19.655], [-3.762, 9.385, 19.651], [0.56, 7.214, 19.635], [-3.373, 4.742, 20.198], [0.954, 2.58, 20.202], [-4.898, 7.132, 20.203], [-0.559, 4.959, 20.195], [-1.212, 9.074, 20.654], [3.12, 6.91, 20.66], [-2.727, 11.468, 20.66], [1.607, 9.298, 20.659], [-5.938, 5.05, 21.21], [-1.599, 2.886, 21.216], [-2.344, 6.824, 21.211], [1.996, 4.648, 21.225], [-4.029, 8.878, 22.037], [0.314, 6.705, 22.045], [-4.252, 2.993, 22.036], [0.078, 0.835, 22.052], [-1.971, 10.271, 22.739], [2.363, 8.104, 22.74], [-4.141, 11.357, 22.74], [0.199, 9.186, 22.739], [-4.141, 5.934, 22.732], [0.196, 3.766, 22.75], [-6.319, 7.01, 22.739], [-1.962, 4.86, 22.736], [-6.423, 4.077, 23.401], [-2.088, 1.918, 23.409], [2.48, 5.619, 23.413], [-1.855, 7.795, 23.4], [-4.521, 7.902, 24.23], [-0.169, 5.748, 24.262], [0.559, 1.788, 24.267], [-3.757, 3.968, 24.229]]}}], "notes_on_the_results": {"notes": ["in cell 2 the two interfaces together are rich in the semiconductor's anions, as the search could choose among a face's endings and add atoms; a real contact with fewer to draw on could have another barrier", "at hole barriers under −0.07 eV the Fermi level is inside r²SCAN's own valence band, whose holes may hold the barrier up", "the search could add or remove atoms at the chemical potentials given, as if from a reservoir, and the interface energy includes what that gained; had the two crystals been their only source, with pure elements left over, the same cells would give 1.85 J/m², or less if those elements reacted in turn", "the calculated gap is 0.2 to 0.4 eV narrower than the measured one"]}, "run_times": ["structure search with the learned potential PET-MAD, 2 runs (188 to 210 atoms): 689 to 1,149 s each on 16 vCPUs (AMD EPYC, Intel Xeon).", "r²SCAN relaxation in our DFT code (210 atoms): 145 s on 60 vCPUs (Intel Xeon).", "r²SCAN single point in our DFT code (210 atoms): 725 s on 60 vCPUs (AMD EPYC).", "r²SCAN relaxation in our DFT code (188 atoms): 189 s on 16 vCPUs (AMD EPYC).", "r²SCAN single point in our DFT code (188 atoms): 241 s on 60 vCPUs (Intel Xeon)."]}